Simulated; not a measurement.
{"formula": "Mo2TeSe3", "space_group": "P3m1", "property": "band gap under pressure", "method": {"name": "r²SCAN+rVV10, from cells of slightly less and more volume with the shape and atoms relaxed, at 0 K", "program": "dft", "known_error": "In our tests of r²SCAN on nine mostly stiff crystals without moments, the gap's dE/d ln V was on average 1.0 eV from the measured one and its dE/dP 7 meV per GPa, though a soft crystal's error per GPa can be many times that."}, "notes": ["Its molecules, chains or layers are only weakly bound to one another, so the modulus, and any slope per GPa, is rough.", "The slopes leave out spin–orbit coupling, which can change them.", "The remaining notes are on the crystal's structure and ground state.", "Without spin–orbit coupling, a narrow gap in r²SCAN+rVV10 of a compound of Sb, Te, Hg or Tl can be too wide as well as too narrow."], "caution": "Some of these results are doubtful; see the notes after them.", "structure": {"cell": {"a": 3.362, "c": 13.361}, "sites": [["Mo", "1a", 0, 0, 0], ["Mo", "1b", "1/3", "2/3", 0.4839], ["Te", "1a", 0, 0, 0.6244], ["Se", "1a", 0, 0, 0.3624], ["Se", "1b", "1/3", "2/3", 0.1228], ["Se", "1b", "1/3", "2/3", 0.8774]], "relaxed_in": "r²SCAN+rVV10", "starting_structure": "a calculated one from the Materials Project"}, "values": {"gap_slope_with_pressure_meV_per_GPa": null, "gap_slope_with_log_volume_eV": null, "least_direct_gap_slope_with_log_volume_eV": -1.38, "hydrostatic_bulk_modulus_GPa": 37.9}, "ground_state": {"method": "r²SCAN+rVV10", "program": "dft", "energy_above_hull_meV_per_atom": 21, "band_gap_eV": 0.76, "band_gap_with_spin_orbit_eV": 0.73, "magnetic_order": "none"}, "notes_on_the_results": {"notes": ["With 2% less and more volume (steps of 0.02 in ln V), and the shape and atoms relaxed, the pressure changes by +0.86 and −0.66 GPa, which is a bulk modulus of 37.9 GPa. Each 1% of volume changes a by 0.14% and c by 0.72%.", "The r²SCAN+rVV10 gap changes by −20 meV when squeezed and by +12 meV when stretched. Those make no single slope. The squeezed side alone gives a dE/d ln V of 1.01 eV and the stretched side 0.60, and neither counts as a result.", "The least direct gap changes by +27 meV when squeezed and by −28 meV when stretched, so its dE/d ln V is −1.38 eV and its dE/dP is 36.4 meV per GPa.", "The remaining notes are on the crystal's structure and ground state.", "Learned potentials relaxed some other structures of this formula and put them higher, and DFT didn't calculate them, so one may still be lower."]}, "run_times": {"this_property": ["r²SCAN+rVV10 relaxation in a fixed cell, 7 runs (6 atoms, 363 k-points): from 6 s (1 step) to 15 s (3 steps) on 16 vCPUs, summing to 73 s.", "r²SCAN+rVV10 single point with band energies, 3 runs (6 atoms, 225 k-points, bands at 52 k-points): 16 s each on 4 vCPUs (AMD EPYC), summing to 48 s.", "Together these used 23 vCPU-minutes."]}}